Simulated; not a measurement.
{"property": "adsorption energy", "adsorbate": "F", "adsorbate_name": "fluorine atom", "adsorbate_formula": "F", "surface": "bare WC(0001), ending in W", "series": ["Adsorption of single atoms on bare WC(0001), ending in W, changing the element", "Adsorption of the radicals CH3, NH2, OH and F on bare WC(0001), ending in W, changing the element", "Adsorption of F on the bare close-packed faces of TiN, TaN and WC, changing the compound"], "definition": "The energy of the slab with one adsorbate, less those of the relaxed clean slab and the free adsorbate, so that a negative one means binding. It has no zero-point, thermal or spin–orbit term.", "method": "Plane-wave PAW DFT, with a dipole correction and Gaussian smearing of 0.2 eV, extrapolated to none. r²SCAN+rVV10 relaxed the slabs at a cutoff of 570 eV with a shifted 2×2 mesh, and their energies are single points with a Γ-centred 3×3 mesh. rev-vdW-DF2, vdW-DF2 and RPBE each relaxed the lowest structure and its references again, with no search of its own (so a looser form may be lower in it) and with the slab scaled to its own lattice, at 510 eV (570 for vdW-DF2). The free adsorbate is in a box, at Γ with 0.01 eV of smearing. The DFT code's cutoffs are the middle of a smooth edge, and its single points have its search for lower electronic states. The slab's runs have no spin, and that with the adsorbate was tested for a magnetic state.", "slab": "The slab was cut from the bulk crystal, with 7 atomic layers, and W outermost on both sides. The lowest 3 are held at the bulk's places. Its cell has 48 W and 36 C, and one adsorbate on one side, which is 1.14 per nm².", "search": "The learned potential PET-MAD with D3 and another learned potential proposed poses from 128 starts and 8 further moves. DFT took a few steps in 6 trials, and went on to relax 2. The search didn't look for reactions with the surface or for sites beneath it, which may lie lower. Starts were put in contact, so a barrier may lie between the gas and a structure here.", "known_errors": "Against 5 measured energies of small molecules on RuO₂, IrO₂ and TiN, r²SCAN+rVV10 failed our check. It missed them by 0.47 eV on average (41% of their mean), mostly binding too strongly. The other methods' errors in the energies were 31% in rev-vdW-DF2, 17% in vdW-DF2 and 36% in RPBE. None of those adsorbates had F. Against the RPA on its own structures, on Cu, Ru, Mo and TiN, r²SCAN+rVV10 bound molecules more strongly by 0.42 eV on average (44%, in 38 cases), and atoms and radicals by 0.45 eV (12%, in 17). rev-vdW-DF2 did so by 21% and 13%. In 70 random cases, two searches that were at least as thorough as this one differed by over 0.05 eV in five (by up to 1.2 eV, or about 50%), and in a sixth only one of them found a minimum with the molecule whole. So a lower structure is missed in a few per cent or more. In 25 cases, 1.3 to 2 times the area moved the energy by 0.02 eV on average (1%), and 0.19 at most. On ten metallic faces two more held layers moved CO's and O's energies by 0.06 eV on average (2%), and by 0.13 at most.", "adsorption_energy_eV": {"r²SCAN+rVV10": -5.28, "rev-vdW-DF2": -5.26, "vdW-DF2": -4.98, "RPBE": -4.66}, "agreement": "The 4 functionals agree on the sign. They span 0.62 eV, or 12% of r²SCAN+rVV10's value.", "the_same_from_half_of_F2_eV": {"r²SCAN+rVV10": -4.42, "rev-vdW-DF2": -4.08, "vdW-DF2": -4.07, "RPBE": -3.68}, "in_r²SCAN+rVV10": {"geometry": {"about": "A bond here is a distance within 0.4 Å of the sum of two covalent radii, or 0.3 Å with H.", "binding": "It is bonded to 3 W of the surface, in a hollow with an atom of the next layer beneath it.", "bonds_to_the_surface": {"adsorbate F to surface W (which had 3 C among its neighbours)": {"ang": [2.2, 2.2, 2.21], "bond_index_ICOBI": [0.26, 0.26, 0.25]}}, "height_of_its_lowest_F_over_the_outermost_W_ang": 1.4, "largest_move_in_the_slab_but_for_H_ang": {"W": 0.04}, "shortest_distance_to_its_periodic_images_ang": 10.07}, "parts_of_the_energy_eV": {"straining_the_slab": 0.07, "joining_the_two_in_those_shapes": -5.35}, "rVV10's_term_within_the_whole_eV": -0.1, "bader_charges_e": {"net_on_the_adsorbate's_atoms": -0.74, "at_its_closest_bonds_before_and_after": {"surface W (which had 3 C among its neighbours)": [0.72, 0.92]}}, "work_function_clean_and_covered_eV": [5.17, 4.99], "d_band_centre_of_the_clean_site_from_the_fermi_level_eV": {"W": 0.42}, "moments_muB": {"free_adsorbate": 1.0, "clean_slab": 0.0, "slab_with_the_adsorbate": 0.0, "of_which_on_the_adsorbate_by_hirshfeld": 0.0}, "vibrations": {"about": "Harmonic and unscaled. The slab is fixed. Modes against the surface are rough, and those under 100 cm⁻¹ aren't listed.", "adsorbed_per_cm": [403, 257, 249], "change_of_zero_point_energy_on_adsorption_eV": 0.06}, "other_relaxed_structures": [{"binding": "It is bonded to 3 W of the surface, in a hollow with no atom of the next layer beneath it.", "closest_bonds": ["adsorbate F to surface W (which had 3 C among its neighbours), 2.25 Å", "adsorbate F to surface W (which had 3 C among its neighbours), 2.25 Å"], "energy_from_the_same_zero_eV": -4.85}], "structure": {"about": "In Å, from the slab's nearest atom, with z along the outward normal.", "cell_ang": [[10.071, 0.0, 0.0], [-5.035, 8.721, 0.0], [0.0, 0.0, 25.0]], "adsorbate": ["F 1.71 -0.01 1.38"], "nearest_atoms_of_the_slab": ["W 0.00 0.00 0.00", "W 2.57 -1.49 0.00", "W 2.57 1.48 0.00", "C 1.71 0.00 -1.35", "W 0.02 -2.93 -0.01", "W 0.02 2.93 -0.01", "W 5.10 0.00 -0.01", "C -0.81 -1.45 -1.37", "C 1.72 -2.91 -1.37", "C -0.81 1.45 -1.37"]}}, "as_the_other_functionals_relaxed_it": {"rev-vdW-DF2": {"lattice_longer_by_percent": 0.3, "bond_from_its_F_to_W_ang": 2.22}, "vdW-DF2": {"lattice_longer_by_percent": 2.4, "bond_from_its_F_to_W_ang": 2.27}, "RPBE": {"lattice_longer_by_percent": 0.9, "bond_from_its_F_to_W_ang": 2.25}}, "orbital_levels_from_the_vacuum_eV": {"about": "An empty level within 1.2 eV of the vacuum is left out.", "r²SCAN+rVV10": {"free_adsorbate": {"highest_filled": -10.74, "lowest_empty": -8.07}}}, "runs_below": "They are those on the slab with its adsorbate, and any that ran out of memory. The references' had like inputs, and are left out with their warnings. The first steps were stopped after six on purpose, which the DFT code can call a failure.", "run_times": ["relaxations with a learned potential, and not DFT (85 atoms): 6 s on one shared H100.", "search for poses with the learned potential PET-MAD-S 1.6.0 and D3 (85 atoms): 349 s on 16 vCPUs (AMD EPYC).", "r²SCAN+rVV10 first steps from several poses in the DFT code, 2 runs (85 atoms): 158 to 427 s each on 8 vCPUs (AMD EPYC).", "r²SCAN+rVV10 relaxation (85 atoms): 76 s on 8 vCPUs (AMD EPYC).", "r²SCAN+rVV10 forces at displaced structures, for vibrations, in the DFT code (85 atoms): 299 s on 8 vCPUs (AMD EPYC).", "r²SCAN+rVV10 single point (85 atoms): 461 s on 16 vCPUs (AMD EPYC).", "r²SCAN+rVV10 single point (85 atoms): 213 s on 8 vCPUs (AMD EPYC).", "rev-vdW-DF2 relaxation (85 atoms): 59 s on 8 vCPUs (AMD EPYC).", "rev-vdW-DF2 single point (85 atoms): 49 s on 8 vCPUs (AMD EPYC).", "vdW-DF2 relaxation (85 atoms): 67 s on 8 vCPUs (AMD EPYC).", "vdW-DF2 single point (85 atoms): 166 s on 8 vCPUs (Intel Xeon).", "RPBE relaxation (85 atoms): 37 s on 8 vCPUs (AMD EPYC).", "RPBE single point (85 atoms): 49 s on 8 vCPUs (AMD EPYC)."]}